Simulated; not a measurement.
{"formula": "TlBr", "space_group": "Pm-3m", "property": "relaxed structure and ground state", "method": {"name": "PBEsol", "program": "VASP 6.6.1", "in_general": "The crystal is relaxed with density functional theory in VASP, a plane-wave PAW code, using PBEsol, a GGA functional, with spin. DFT starts from a learned potential's guess (PET-MAD or PET-OMat) where that lies near the starting structure, and from the starting structure too where the guess goes far. A few collinear magnetic orders are tried wherever a moment survives, and the relaxation keeps the starting symmetry unless such an order lowers it. All this is at 0 K, for perfectly ordered crystals, without zero-point energy, spin–orbit coupling, a Hubbard U or long-range dispersion forces. VASP gives the energies, forces and stresses, and our own optimiser moves the atoms and the cell, with the stress corrected for the finite cutoff.", "caveats": ["Spin–orbit coupling, which is left out, may narrow this gap. In our tests on 202 insulators with thallium, pooled over methods from PBE and r²SCAN to hybrids and G₀W₀, it took 0.15 eV off the gap in the median, and up to 1.0."]}, "values": {"volume_Å3_per_atom": 29.97, "density_g_per_cm3": 7.87, "formation_energy_eV_per_atom": -0.774, "band_gap_eV": 1.59, "least_direct_gap_eV": 1.59, "magnetic_order": "none"}, "structure": {"cell": {"a": 3.914}, "sites": [["Tl", "1a", 0, 0, 0], ["Br", "1b", 0.5, 0.5, 0.5]], "relaxed_in": "PBEsol", "starting_structure": "a measured one from the Crystallography Open Database", "before_relaxation": {"space_group": "Pm-3m", "cell": {"a": 3.98}, "sites": [["Tl", "1a", 0, 0, 0], ["Br", "1b", 0.5, 0.5, 0.5]]}}, "measured": ["Measured at an unlisted temperature: a = 3.980 Å (Wyckoff, Crystal Structures, volume 1, 1963; COD 9008825). The relaxed volume is 4.9% smaller."], "notes_on_the_results": {"notes": ["Relaxed TlBr: space group Pm-3m, 2 atoms in the primitive cell, 29.97 Å³ per atom, 7.87 g/cm³", "Neighbours: Tl has 8 Br at 3.39 Å [TlBr₈ cube]. Br has 8 Tl at 3.39 Å. The shortest Tl–Tl distance is 3.91 Å.", "Formation energy: −0.774 eV per atom, from hcp Tl (space group P6_3/mmc) and solid Br₂ (space group Cmce).", "Magnetism: no moments survive from a start with parallel spins.", "Band gap (PBEsol): 1.59 eV, direct, at X. Spin–orbit coupling, which is left out, may narrow this gap. In our tests on 202 insulators with thallium, pooled over methods from PBE and r²SCAN to hybrids and G₀W₀, it took 0.15 eV off the gap in the median, and up to 1.0."]}, "run_times": {"this_calculation": ["VASP, PBEsol single point (2 atoms, 5×5×5 k-mesh, spin-polarised, light settings): 12 s on 16 vCPUs (AMD EPYC).", "The learned potential PET-OMat, finite-difference Hessian to precondition DFT's relaxation, 2 runs (2 atoms): 9 to 10 s each on 4 vCPUs (AMD EPYC).", "VASP, PBEsol relaxation, 2 runs (2 atoms): 19 s (5×5×5 k-mesh, 4 steps) and 29 s (500 k-points, 3 steps) on 16 vCPUs (AMD EPYC).", "VASP, PBEsol single point with band energies (2 atoms, 128 k-points, bands at 51 k-points): 14 s on 16 vCPUs (AMD EPYC).", "Together these used 21 vCPU-minutes."]}}